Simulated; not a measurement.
{"formula": "SrZn2(AsO4)2", "space_group": "P2_1/c", "property": "orbital make-up of the electronic states", "method": {"name": "r²SCAN, with Löwdin's projections of the states", "program": "our DFT code", "known_error": "In our tests on 61 crystals, our DFT code and VASP agreed within 0.05 eV on a centre and 1 point on a share nine times in ten, but another choice of orbitals often changes a share by 10 to 60% of itself, and typically moves a centre by 0.1 eV, or by 0.3 for an early metal's d and 0.7 for a metal's p."}, "notes": ["Our DFT code projects the states on free atoms' orbitals, made orthogonal by Löwdin's method, and our own script averages over energy, so counts and shares are approximate.", "A shell's centre is the mean energy of the middle 80% of its filled states, over all its element's atoms, and its marks are the means around their 10% and 90% points. Its count includes its share of the bonds, so a formally empty shell has one too.", "What a shell has below the lowest energy that is counted, as in the 2s bands of N, O and F, is left out, so its count can be short.", "In our tests against measurement (in arXiv:1505.05245 and arXiv:2007.11150), r²SCAN put the d states of Zn and Cd 1.6 to 3.2 eV too high.", "Energies are from the valence-band top, and states are counted down to −12 eV, or −17 for Zn 3d and As 4s. A shell may have gaps between its marks, so its centre is a mean and needn't be a level. Weight in a distant band can pull a mark far out, and the centre too.", "The shares of the highest filled and the lowest empty state are means over any states that are degenerate with them. Those within 0.3 eV can differ, since a flatter band nearby can outweigh that state.", "The empty d shell of Sr is projected on for the shares, and not for the counts.", "The d shell of Sr is wide enough to take in part of the neighbours' states, so its weight in the filled states can be too high.", "The remaining notes are on the crystal's structure and ground state.", "The gap in r²SCAN is typically 20 to 30% too narrow, by our tests."], "caution": "Some of these results are doubtful; see the notes after them.", "structure": {"cell": {"a": 8.597, "b": 9.753, "c": 9.278, "beta": 92.06}, "sites": [["Sr", "4e", 0.2487, 0.0834, 0.1149], ["Zn", "4e", 0.0769, 0.6851, 0.0485], ["Zn", "4e", 0.4276, 0.0735, 0.7217], ["As", "4e", 0.0595, 0.0827, 0.7512], ["As", "4e", 0.4503, 0.7033, 0.062], ["O", "4e", 0.0195, 0.0647, 0.312], ["O", "4e", 0.0607, 0.6255, 0.6151], ["O", "4e", 0.0693, 0.2002, 0.6189], ["O", "4e", 0.2382, 0.0664, 0.8324], ["O", "4e", 0.2832, 0.6322, 0.0002], ["O", "4e", 0.4164, 0.2056, 0.5677], ["O", "4e", 0.4283, 0.6331, 0.6186], ["O", "4e", 0.4746, 0.1037, 0.3025]], "relaxed_in": "r²SCAN", "starting_structure": "a measured one from the Crystallography Open Database"}, "values": {"filled_shells": {"Zn 3d": {"electrons_per_atom": 9.9, "centre_eV": -3.72, "lower_mark_eV": -5.1, "upper_mark_eV": -1.4}, "As 4s": {"electrons_per_atom": 0.5, "centre_eV": -8.28, "lower_mark_eV": -8.5, "upper_mark_eV": -6.7}, "As 4p": {"electrons_per_atom": 1.2, "centre_eV": -4.49, "lower_mark_eV": -5.5, "upper_mark_eV": -2.2}, "O 2p": {"electrons_per_atom": 5.1, "centre_eV": -2.26, "lower_mark_eV": -5.7, "upper_mark_eV": -0.4}}, "shares_within_0.3_eV_of_the_valence_band_top_percent": {"O 2p": 88, "Zn 3d": 10, "the rest": 1}, "shares_within_0.3_eV_of_the_conduction_band_bottom_percent": {"O 2p": 13, "As 4s": 13, "the rest": 74}, "shares_of_the_highest_filled_state_percent": {"O 2p": 90, "Zn 3d": 9, "the rest": 1}, "shares_of_the_lowest_empty_state_percent": {"As 4s": 12, "O 2p": 11, "the rest": 77}}, "ground_state": {"method": "r²SCAN", "program": "our DFT code", "energy_above_hull_meV_per_atom": 0, "magnetic_order": "none"}, "notes_on_the_results": {"notes": ["The rest of the states lies in shells that aren't named, such as most elements' outer s, or in no orbital, as between the atoms. At the conduction-band bottom it is so large that the named shells are a poor description. Most metals' empty p shells aren't projected on, so their neighbours' counts and shares take in part of that weight."]}, "run_times": {"this_property": ["Our DFT code, r²SCAN single point with density of states, 2 runs (52 atoms, 3×3×3 k-mesh, 252-point k-mesh for the density of states): 3.3 min each on 16 vCPUs (AMD EPYC).", "Of these, the runs added for the analysis of the shells (methods run: r²SCAN) used 52 vCPU-minutes.", "Of these, the runs added for the analysis of the band edges (methods run: r²SCAN) used 53 vCPU-minutes.", "A calculation may also rest on runs that weren't added for it."]}}